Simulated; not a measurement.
{"formula": "ZnIn5Se8", "space_group": "F-43m", "property": "electric field gradients and quadrupole couplings", "method": {"name": "r²SCAN+rVV10", "program": "dft", "known_error": "In our tests on 74 crystals, 83 quadrupole couplings of various elements lay typically 10% from the measured ones, and within 25% four times in five, though small ones can be far off."}, "notes": ["The gradients are for atoms at rest. Vzz is the tensor's principal value of largest size. A coupling is the size of eQVzz/h, for the isotope's tabulated quadrupole moment Q (Stone, IAEA, INDC(NDS)-0833, 2021). A site's number counts its element's sites in the structure's order.", "Spin–orbit coupling is left out, which can move the gradients at and beside In. In our tests it moved some heavy elements' by next to nothing, and Bi's in Bi₂Se₃ by over half."], "caution": "Some of these results are doubtful; see the notes after them.", "structure": {"cell": {"a": 11.309}, "sites": [["Zn", "4a", 0, 0, 0], ["In", "4c", 0.25, 0.25, 0.25], ["In", "16e", 0.6279, 0.6279, 0.6279], ["Se", "16e", 0.3834, 0.3834, 0.3834], ["Se", "16e", 0.8719, 0.8719, 0.8719]], "relaxed_in": "r²SCAN+rVV10", "starting_structure": "a calculated one from the Alexandria database"}, "values": {"sites": {"Zn": {"Vzz_1e21_V_per_m2": 0.0}, "In1": {"Vzz_1e21_V_per_m2": 0.0}, "In2": {"Vzz_1e21_V_per_m2": -0.63, "asymmetry": 0.0, "Vzz_axis": "along ⟨111⟩", "isotope": "115In", "quadrupole_coupling_size_MHz": 11.8, "highest_NQR_line_MHz": 1.97}, "Se1": {"Vzz_1e21_V_per_m2": 15.0, "asymmetry": 0.0}, "Se2": {"Vzz_1e21_V_per_m2": 9.58, "asymmetry": 0.0}}}, "ground_state": {"method": "r²SCAN+rVV10", "program": "dft", "energy_above_hull_meV_per_atom": 45, "magnetic_order": "none"}, "notes_on_the_results": {"notes": ["At In2, a coarser mesh of k-points changes the gradient by 6%.", "By Löwdin's projections, In2's p orbital along the axis of Vzz holds 0.52 electrons, and the two across it 0.53 each on average. These counts move charge from anions to cations, so they compare only between sites with like neighbours, and to about 0.03 electron. In our tests an imbalance of under 0.2 electron followed the gradient poorly.", "At Se1 and Se2, a coarser mesh of k-points may change the gradient by up to a quarter, or by 0.04 × 10²¹ V/m² where it is small."]}, "run_times": {"this_property": ["r²SCAN+rVV10 single point with electric field gradients (14 atoms, 8×8×8 k-mesh): 24 s on 16 vCPUs (Intel Xeon).", "r²SCAN+rVV10 single point with electric field gradients (14 atoms, 7×7×7 k-mesh): 49 s on 4 vCPUs (Intel Xeon).", "r²SCAN+rVV10 single point (14 atoms, 7×7×7 k-mesh): 74 s on 4 vCPUs (Intel Xeon).", "Together these used 15 vCPU-minutes."]}}